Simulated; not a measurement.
{"formula": "Zr2VGe2", "space_group": "P4/mbm", "property": "electric field gradients and quadrupole couplings", "method": {"name": "r²SCAN", "program": "dft", "known_error": "In our tests on 74 crystals, none a known magnet or with a U, 83 quadrupole couplings lay typically 10% from the measured ones, but small ones can be far off, and in four salts with nearly degenerate d orbitals Fe's Mössbauer splittings were mostly 1.6 to 3 times too large."}, "notes": ["The gradients are for atoms at rest. Vzz is the tensor's principal value of largest size. A coupling is the size of eQVzz/h, for the isotope's tabulated quadrupole moment Q (Stone, IAEA, INDC(NDS)-0833, 2021).", "The gradients are those of the magnetic state, whose order, uneven filling of the orbitals or slight distortion can give a site a gradient or an asymmetry that the structure's symmetry forbids. Where it makes a site's atoms differ, the largest is given. An NQR line leaves out the hyperfine field of that order, which would split it.", "The remaining notes are on the crystal's structure and ground state.", "r²SCAN can give a metal moments that are too large, or that the real one lacks, and can choose the wrong order."], "caution": "Some of these results are doubtful; see the notes after them.", "values": {"sites": {"Zr": {"Vzz_1e21_V_per_m2": 1.93, "asymmetry": 0.36, "isotope": "91Zr", "quadrupole_coupling_size_MHz": 8.2, "highest_NQR_line_MHz": 2.4}, "V": {"Vzz_1e21_V_per_m2": -0.57, "asymmetry": 0.83, "Vzz_axis": "at right angles to c", "isotope": "51V", "quadrupole_coupling_size_MHz": 0.714, "highest_NQR_line_MHz": 0.142}, "Ge": {"Vzz_1e21_V_per_m2": 7.91, "asymmetry": 0.33, "isotope": "73Ge", "quadrupole_coupling_size_MHz": 37.5, "highest_NQR_line_MHz": 6.2}}}, "structure": {"cell": {"a": 6.82, "c": 3.858}, "sites": [["Zr", "4g", 0.1714, 0.6714, 0], ["V", "2b", 0, 0, 0.5], ["Ge", "4h", 0.3664, 0.8664, 0.5]], "relaxed_in": "r²SCAN", "starting_structure": "a calculated one from the Alexandria database"}, "ground_state": {"method": "r²SCAN", "program": "dft", "energy_above_hull_meV_per_atom": 55, "magnetic_order": "antiferromagnetic"}, "notes_on_the_results": {"notes": ["By Löwdin's projections, V's d orbitals hold 3.85 electrons, and dxy + dx²−y² − (dxz + dyz)/2 − dz² is −0.06, with z along the axis of Vzz. These counts move charge from anions to cations, so they compare only between sites with like neighbours, and to about 0.03 electron. A positive imbalance makes Vzz more positive, but uneven p orbitals, which aren't counted, often outweigh it.", "At Zr and Ge, a coarser mesh of k-points may change the gradient by up to a quarter, or by 0.04 × 10²¹ V/m² where it is small.", "Where the asymmetry is near 1, Vzz's sign and axis say little."]}, "run_times": {"this_property": ["r²SCAN single point with electric field gradients, 2 runs (20 atoms, spin-polarised): 24 s (256 k-points) and 73 s (640 k-points) on 16 vCPUs (AMD EPYC).", "r²SCAN single point (20 atoms, 256 k-points, spin-polarised): 52 s on 16 vCPUs (AMD EPYC).", "Together these used 40 vCPU-minutes."]}}